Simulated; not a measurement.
{"formula": "Ni3PdO", "space_group": "Pm-3m", "property": "optical response and colour of a metal", "method": {"name": "r²SCAN", "program": "dft", "known_error": "In our tests on 21 metals, its reflectance near 633 nm missed the measured one by 4 percentage points in the median, but by 19 to 28 in copper, TiN and AuAl₂, and in an earlier test by 38 in VN."}, "notes": ["The spectrum is that of independent particles, without local fields or spin–orbit coupling. The free electrons' damping isn't calculated, but taken as 0.1 eV. The transitions between bands are smeared by 0.1 eV, and their lifetimes, which would smooth peaks and dips, are left out.", "A reflectance is a flat surface's at normal incidence, and the colour is that of its mirror reflection in daylight. They and ε are means over polarisations. The film is free-standing and has that mean ε, and the sunlight is AM1.5G. The sphere is far smaller than the wavelength, and a value for a range is a mean over photon energy. The dip is the lowest clear local minimum from 390 to 750 nm, and its place is only rough.", "These are the figures of the magnetic order that is given, and can change much with that order. The plasma energy and colour can be far off if the moments are false.", "The lowest plasmon is taken as the first energy at which ε₁ rises through zero with an ε₂ under 2, or under 5 if that zero is sharp.", "The remaining notes are on the crystal's structure and ground state.", "r²SCAN can give a metal moments that are too large, or that the real one lacks, and can choose the wrong order."], "caution": "The crystal's structure or ground state is in some doubt; see the notes after the results.", "values": {"unscreened_plasma_energy_of_free_electrons_eV": 2.61, "lowest_plasmon_eV": null, "interband_onset_eV": null, "reflectance_percent": {"450 nm": 51, "550 nm": 50, "633 nm": 53, "650 nm": 54}, "permittivity_at_633_nm": {"ε1": 0.53, "ε2": 20}, "dip_in_reflectance": {"wavelength_nm": 520, "reflectance_percent": 49}, "interband_ε2": {"0.5 eV": 80, "0.75 eV": 34, "1 eV": 25, "1.25 eV": 18, "1.5 eV": 19, "2 eV": 19, "3 eV": 14, "5 eV": 4.8}, "colour_CIELAB": {"L*": 77, "a*": 3, "b*": -1, "C*": 3}, "sunlight_absorbed_by_an_opaque_piece_percent": 46, "daylight_through_a_10_nm_film_percent": 25, "absorption_of_a_small_sphere_in_water_um2_per_um3": {"400 to 700 nm": 15, "700 to 1350 nm": 5.8}, "mean_interband_ε2_from_800_to_2500_nm": 31}, "structure": {"cell": {"a": 3.813}, "sites": [["Ni", "3c", 0, 0.5, 0.5], ["Pd", "1a", 0, 0, 0], ["O", "1b", 0.5, 0.5, 0.5]], "relaxed_in": "r²SCAN", "starting_structure": "a calculated one from the Alexandria database"}, "ground_state": {"method": "r²SCAN", "program": "dft", "energy_above_hull_meV_per_atom": 259, "magnetic_order": "ferromagnetic", "kind_of_order_is_decided_in_this_method": false}, "notes_on_the_results": {"notes": ["The mean ε₁ first rises through zero at 1.19 eV, but with an ε₂ of 20 that is too damped to count as a plasmon. The mean ε has no plasmon up to 24 eV.", "Up to 8 eV, the mean ε₂ of the transitions between bands has a local peak of 25 at 1.7 eV. It is already over 1 at 0.3 eV, the lowest energy that is looked at, so no onset is given.", "The absorption of a small sphere of it in water has no strong, clear peak between 0.5 and 5 eV, but rises to 106 μm² per μm³ by 5 eV. The sphere's plasmon needs ε₁ near −3.5 and a small ε₂.", "The remaining notes are on the crystal's structure and ground state.", "The magnetic order is undecided, since the lowest states are too close to rank with confidence."]}, "run_times": {"this_property": ["r²SCAN single point with independent-particle optics (5 atoms, 1,458 k-points, 80 bands, k·p interpolation between the k-points, spin-polarised): 52 s on 4 vCPUs (AMD EPYC)."]}}